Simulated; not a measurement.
{"formula": "CaAg2HfF8", "space_group": "Pmmm", "property": "orbital make-up of the electronic states", "method": {"name": "r²SCAN, with Löwdin's projections of the states", "program": "our DFT code", "known_error": "In our tests on 61 crystals, our DFT code and VASP agreed within 0.05 eV on a centre and 1 point on a share nine times in ten, but another choice of orbitals often changes a share by 10 to 60% of itself, and typically moves a centre by 0.1 eV, or by 0.3 for an early metal's d and 0.7 for a metal's p."}, "notes": ["Our DFT code projects the states on free atoms' orbitals, made orthogonal by Löwdin's method, and our own script averages over energy, so counts and shares are approximate.", "A shell's centre is the mean energy of the middle 80% of its filled states, over all its element's atoms, and its marks are the means around their 10% and 90% points. Its count includes its share of the bonds, so a formally empty shell has one too.", "What a shell has below the lowest energy that is counted, as in the 2s bands of N, O and F, is left out, so its count can be short.", "Energies are from the valence-band top, and states are counted down to −12 eV. A shell may have gaps between its marks, so its centre is a mean and needn't be a level. Weight in a distant band can pull a mark far out, and the centre too.", "The shares of the highest filled and the lowest empty state are means over any states that are degenerate with them. Those within 0.3 eV can differ, since a flatter band nearby can outweigh that state.", "The empty d shell of Ca is projected on for the shares, and not for the counts.", "The d shell of Ca is wide enough to take in part of the neighbours' states, so its weight in the filled states can be too high.", "These states are calculated without spin–orbit coupling, which would split Hf 5d.", "The remaining notes are on the crystal's structure and ground state.", "r²SCAN puts Cu's and Ag's filled d levels too high, so such a compound's gap is typically 1 to 2 eV too narrow, and can close."], "caution": "Some of these results are doubtful; see the notes after them.", "structure": {"cell": {"a": 3.716, "b": 5.876, "c": 7.596}, "sites": [["Ag", "2q", 0, 0, 0.2355], ["Ca", "1f", 0.5, 0.5, 0], ["Hf", "1h", 0.5, 0.5, 0.5], ["F", "2m", 0, 0.2725, 0], ["F", "2n", 0, 0.3044, 0.5], ["F", "4v", 0.5, 0.2898, 0.2826]], "relaxed_in": "r²SCAN", "starting_structure": "a calculated one from the Alexandria database"}, "values": {"filled_shells": {"Ag 4d": {"electrons_per_atom": 10.0, "centre_eV": -0.62, "lower_mark_eV": -2.2, "upper_mark_eV": -0.2}, "Hf 5d": {"electrons_per_atom": 1.4, "centre_eV": -5.81, "lower_mark_eV": -6.5, "upper_mark_eV": -3.8}, "F 2p": {"electrons_per_atom": 5.6, "centre_eV": -4.17, "lower_mark_eV": -6.0, "upper_mark_eV": -2.7}}, "shares_within_0.3_eV_of_the_valence_band_top_percent": {"Ag 4d": 82, "F 2p": 17, "the rest": 1}, "shares_within_0.3_eV_of_the_conduction_band_bottom_percent": {"F 2p": 4, "Hf 5d": 2, "Ag 4d": 1, "the rest": 94}, "shares_of_the_highest_filled_state_percent": {"Ag 4d": 77, "F 2p": 22}, "shares_of_the_lowest_empty_state_percent": {"F 2p": 2, "Hf 5d": 2, "Ag 4d": 1, "the rest": 96}}, "ground_state": {"method": "r²SCAN", "program": "our DFT code", "energy_above_hull_meV_per_atom": 66, "magnetic_order": "none"}, "notes_on_the_results": {"notes": ["The rest of the states lies in shells that aren't named, such as most elements' outer s, or in no orbital, as between the atoms. At the conduction-band bottom it is so large that the named shells are a poor description. Most metals' empty p shells aren't projected on, so their neighbours' counts and shares take in part of that weight."]}, "run_times": {"this_property": ["Our DFT code, r²SCAN single point with density of states, 2 runs (12 atoms, 140 k-points, 1,200-point k-mesh for the density of states): 17 to 26 s each on 16 vCPUs (AMD EPYC).", "Of these, the runs added for the analysis of the shells (methods run: r²SCAN) used 6.9 vCPU-minutes.", "Of these, the runs added for the analysis of the band edges (methods run: r²SCAN) used 4.5 vCPU-minutes.", "A calculation may also rest on runs that weren't added for it."]}}